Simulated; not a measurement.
{"formula": "BaF2", "space_group": "Fm-3m", "property": "the electronic and static permittivities, Born charges and optical vibrations at Γ", "method": {"name": "the dielectric response, starting from the crystal as relaxed in r²SCAN+rVV10", "program": "our DFT code", "run_in": "r²SCAN+rVV10", "as_run": ["Our DFT code calculated the response to a field by perturbation theory in r²SCAN, and the vibrations at Γ from displacements in r²SCAN+rVV10, for the relaxed crystal."], "by_quantity": ["birefringence: r²SCAN, of the electrons alone, at long wavelengths; in size", "electronic permittivity: r²SCAN", "refractive index: r²SCAN, of the electrons alone, at long wavelengths"], "in_general": "Perturbation theory gives the electronic permittivity and, except in most magnets, the Born charges. Where it can't take the ground state's functional, another stands in. Harmonic vibrations give the ions' part. Against measurements, r²SCAN's electronic permittivity was typically 5% off (HSE06's 2%), at worst 31% high or 66% low, and the top frequency 3%. Across 120 crystals, r²SCAN's static permittivity was typically 4% off below 20, and 21% above. Our DFT code gives the electrons' response and force constants. A repeat uses VASP. Our own scripts take slopes where runs give only forces or Berry phases, impose symmetry and sum rules, find the modes, and apply Gonze and Lee's formulas."}, "notes": ["Our DFT code calculated the response to a field by perturbation theory in r²SCAN, and the vibrations at Γ from displacements in r²SCAN+rVV10, for the relaxed crystal."], "values": {"electronic_permittivity": "2.28 (in r²SCAN)", "static_permittivity": 7.4, "refractive_index": "1.511 (in r²SCAN)", "birefringence": "0 (in r²SCAN)", "lowest_optical_vibration_at_Γ_in_cm⁻¹": 193, "highest_vibration_at_Γ_without_the_longitudinal_shift_in_cm⁻¹": 249, "highest_vibration_at_Γ_with_the_longitudinal_shift_in_cm⁻¹": 347}, "structure": {"cell": {"a": 6.163}, "sites": [["Ba", "4a", 0, 0, 0], ["F", "8c", 0.25, 0.25, 0.25]], "relaxed_in": "r²SCAN+rVV10", "starting_structure": "a measured one from the Crystallography Open Database"}, "notes_on_the_results": {"notes": ["Electronic permittivity ε∞, with the ions held: 2.28. Well below the gap and above the vibrations, the mean gives a refractive index of 1.511.", "Born charges in e, as means over directions: Ba +2.59, F −1.30.", "Static permittivity, with the ions free and the cell held: 7.36. The ions' part comes from the vibration at 193 cm⁻¹, whose kinetic energy is 78% F and 22% Ba.", "Optical vibrations at Γ, without the longitudinal shift, in cm⁻¹: 193* (×3), 249 (×3). Those marked * are infrared-active. The lowest one's kinetic energy is 78% F and 22% Ba, and the highest one's 100% F. With the field that a long polar wave brings, the highest frequency in any direction is 347 cm⁻¹, and that vibration's kinetic energy is 78% F and 22% Ba."]}, "run_times": {"this_calculation": ["Our DFT code, r²SCAN+rVV10 finite-difference Γ-point phonons with their ground state (3 atoms, 6×6×6 k-mesh): 48 s on 4 vCPUs (Intel Xeon).", "Our DFT code, r²SCAN DFPT permittivity and Born charges with their ground state (3 atoms, 6×6×6 k-mesh): 13 s on 4 vCPUs (Intel Xeon).", "Together these used 4.1 vCPU-minutes."]}}